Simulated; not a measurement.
{"formula": "CuMoF6", "space_group": "I4/mmm", "property": "Bader charges", "method": {"name": "r²SCAN+U (U = 2.7 eV on Mo), with Bader's analysis of the density", "program": "our DFT code", "known_error": "In our tests on over 100 crystals, our DFT code's and VASP's mean charges of an element differed by 0.01 e in the median, and by about 0.3 e at most, in perchlorates, where our DFT code's match a calculation with all the electrons."}, "notes": ["A Bader charge is not an oxidation state: in a salt it's usually smaller, and in an alloy it also counts how the atoms share the space.", "Our own script averages the atoms' charges, and gives any maximum of the density on a bond between two like atoms of a non-metal or metalloid to those atoms.", "The remaining notes are on the crystal's structure and ground state.", "The gap in r²SCAN+U may be too narrow, but a U on Mo or W can also open a gap in a crystal that is really a metal.", "r²SCAN+U can choose the wrong magnetic order, or give one to a crystal that really has none.", "With a U, an order of the d orbitals can distort a crystal far more than it really does."], "caution": "The crystal's structure or ground state is in some doubt; see the notes after the results.", "structure": {"cell": {"a": 5.673, "c": 7.774}, "sites": [["Cu", "2a", 0, 0, 0], ["Mo", "2b", 0, 0, 0.5], ["F", "4e", 0, 0, 0.2394], ["F", "8h", 0.2589, 0.2589, 0]], "relaxed_in": "r²SCAN+U (U = 2.7 eV on Mo)", "starting_structure": "a calculated one from the Open Quantum Materials Database"}, "values": {"mean_charges_e": {"Cu": 1.53, "Mo": 2.67, "F": -0.7}, "mean_basin_volumes_Å3": {"Cu": 8.6, "Mo": 10.6, "F": 15.5}}, "ground_state": {"method": "r²SCAN+U", "program": "our DFT code", "energy_above_hull_meV_per_atom": 38, "magnetic_order": "ferromagnetic"}, "notes_on_the_results": {"notes": ["The basins leave out 10% of the cell, where the density is under 0.001 electrons per bohr³.", "The remaining notes are on the crystal's structure and ground state.", "The crystal's relaxation began in space group Fm-3m with 8 atoms in the primitive cell, and didn't keep that symmetry.", "The crystal lies 38 meV per atom above another structure of this formula, one from the Materials Project in space group P-1."]}, "run_times": {"this_property": ["Our DFT code, r²SCAN+U single point with Bader charges (8 atoms, 384 k-points, spin-polarised): 61 s on 4 vCPUs (Intel Xeon)."]}}